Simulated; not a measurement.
{"formula": "PtAg5", "space_group": "Cmmm", "property": "relaxed structure and formation energy", "method": {"name": "r²SCAN", "program": "our DFT code", "known_error": "On alloys and other crystals with few anions or none in our tests, it missed measured formation enthalpies by 0.05 eV per atom and volumes by 1.5% on average. Its competing phases and elements may have used any of our builds. Put on one zero, their energies agreed within 0.13 meV per atom in nine of ten, but about one magnetic run in fifty ended in another state."}, "notes": ["A learned potential took the relaxation's first steps, and DFT finished it. No distortion of lower symmetry was looked for, except any that an order of spins or orbitals brings, so the crystal may be unstable against one.", "The values with spin–orbit coupling rest on a further run, with no atom moved. All the others leave it out. In our tests on six compounds, our DFT code and VASP differed by 0.01 eV per atom on average in the coupling's effect on the formation energy.", "The hull is built from a list of measured and predicted phases of these elements, in the same method. Most of those were relaxed by a learned potential and then loosely by DFT, which in a few left the potential's cell as it was.", "In our tests the cohesive energies of 22 transition metals missed by 0.4 eV per atom on average, and a compound carries its elements' errors in proportion.", "The states at the Fermi level are averaged over about 0.1 eV.", "A label such as Ag1 counts that element's sites, in the structure's order.", "The formation energy is relative to fcc Pt and fcc Ag."], "structure": {"cell": {"a": 4.079, "b": 12.133, "c": 4.083}, "sites": [["Pt", "2a", 0, 0, 0], ["Ag", "2c", 0.5, 0, 0.5], ["Ag", "4i", 0, 0.3344, 0], ["Ag", "4j", 0, 0.1645, 0.5]], "relaxed_in": "r²SCAN", "before_relaxation": {"source": "a calculated one from the Alexandria database", "space_group": "Cmmm", "cell": {"a": 4.143, "b": 12.286, "c": 4.098}, "sites": [["Pt", "2a", 0, 0, 0], ["Ag", "2c", 0.5, 0, 0.5], ["Ag", "4i", 0, 0.3346, 0], ["Ag", "4j", 0, 0.1644, 0.5]]}}, "values": {"formation_energy_eV_per_atom": -0.018, "energy_above_hull_meV_per_atom": 14, "cohesive_energy_eV_per_atom": 3.36, "band_gap_eV": 0.0, "states_at_fermi_level_per_eV_per_atom": 0.24, "unenhanced_sommerfeld_coefficient_mJ_per_K2_per_mol_of_atoms": 0.57, "density_g_per_cm3": 12.07, "volume_Å3_per_atom": 16.84, "magnetic_order": "none", "formation_energy_with_spin_orbit_eV_per_atom": -0.006, "band_gap_with_spin_orbit_eV": 0.0, "states_at_fermi_level_with_spin_orbit_per_eV_per_atom": 0.25, "dimensions_of_bonding": 3, "is_polar": false, "nearest_neighbours_Å": {"Ag–Ag": 2.85, "Pt–Ag": 2.86}, "neighbours": {"Pt": "12 Ag (8 at 2.86 and 4 at 2.89 Å) [cuboctahedron]", "Ag1": "8 Ag (4 at 2.85 and 4 at 2.86 Å) and 4 Pt at 2.89 Å [cuboctahedron]", "Ag2": "2 Pt at 2.86 Å and 10 Ag (2 at 2.86, 6 at 2.89 and 2 at 2.90 Å) [cuboctahedron]", "Ag3": "10 Ag at 2.85 to 2.91 Å and 2 Pt at 2.86 Å [cuboctahedron]"}, "lowest_mixture_of_other_formulas": [{"formula": "PtAg7", "space_group": "Fm-3m", "share_of_atoms": 0.8, "formation_energy_eV_per_atom": -0.026, "structure_is_from": "Alexandria"}, {"formula": "PtAg2", "space_group": "P-3m1", "share_of_atoms": 0.2, "formation_energy_eV_per_atom": -0.057, "structure_is_from": "Alexandria"}], "energy_above_that_mixture_meV_per_atom": 14}, "notes_on_the_results": {"notes": ["Another structure of this formula, one from Alexandria in space group P4/mmm, lies 13 meV per atom above the crystal.", "No lower state came from starting with parallel or opposed spins."]}, "run_times": {"relaxation_and_ground_state": ["The learned potential PET-MAD, first guess at the structure, which DFT may not use (6 atoms): 8 s on 4 vCPUs (AMD EPYC).", "Our DFT code, r²SCAN single point, 8 runs: from 14 s (6 atoms, 288 k-points, light settings) to 51 s (12 atoms, 144 k-points, spin-polarised, light settings) on 4 vCPUs (Intel Xeon), summing to 3.8 min.", "Our DFT code, r²SCAN single point, 2 runs (12 atoms, 144 k-points, spin-polarised, light settings): 11 to 15 s each on 16 vCPUs (Intel Xeon).", "Our DFT code, r²SCAN relaxation (6 atoms, 378 k-points, 6 steps): 23 s on 4 vCPUs (Intel Xeon).", "Our DFT code, r²SCAN relaxation (6 atoms, 864 k-points, 6 steps): 19 s on 16 vCPUs (Intel Xeon).", "Our DFT code, r²SCAN single point with band energies (6 atoms, 480 k-points, bands at 358 k-points): 7 s on 16 vCPUs (Intel Xeon).", "Our DFT code, r²SCAN single point with density of states (6 atoms, 300 k-points, 2,400-point k-mesh for the density of states): 14 s on 16 vCPUs (Intel Xeon).", "Our DFT code, r²SCAN+SOC single point with density of states (6 atoms, 300 k-points, 2,400-point k-mesh for the density of states): 42 s on 16 vCPUs (Intel Xeon).", "Together these used 46 vCPU-minutes."]}}